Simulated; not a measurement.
{"formula": "EuC2", "space_group": "I4/mmm", "property": "magnetic ground state among collinear orders", "method": {"name": "r²SCAN", "program": "dft", "known_error": "On compounds whose moments are Eu's in our tests, it told rightly whether a magnet has a net moment or is an antiferromagnet in 40 of 65, gave a net moment to 25 of the 51 antiferromagnets, and gave moments to all 6 that have no magnetic order. Its competing phases and elements may have used one too. Put on one zero, their energies agreed within 0.13 meV per atom in nine of ten, but about one magnetic run in fifty ended in another state."}, "notes": ["The moments are spins alone, and a site's is that within a sphere whose radius is about 0.4 of its atom's shortest bond.", "r²SCAN puts Eu's filled 4f levels too high, which narrows the gap of a compound of divalent Eu or closes it, and its volume can be 5% too small. It also binds trivalent Eu too weakly, by about 0.6 eV for each Eu atom beyond its usual error, in our test against measurement.", "r²SCAN can choose the wrong magnetic order in a metal."], "caution": "Some of these results are doubtful; see the notes after them.", "values": {"magnetic_order": "antiferromagnetic", "kind_of_order_is_decided_in_this_method": true, "net_moment_μB_per_formula_unit": 0.0, "site_moments_μB": {"Eu": [6.57, -6.57]}, "list_of_orders": [{"order": "the ground state's order (spins opposed in none of the Eu–Eu pairs at 3.92 Å, half at 4.28 Å and all at 6.54 Å)", "energy_meV_per_magnetic_atom": -5.3}, {"order": "spins opposed in all of the Eu–Eu pairs at 3.92 Å, half at 4.28 Å and all at 6.54 Å", "energy_meV_per_magnetic_atom": -0.3}, {"order": "parallel spins", "energy_meV_per_magnetic_atom": 0}, {"order": "spins opposed in all of the Eu–Eu pairs at 3.92 Å, half at 4.28 Å and none at 6.54 Å", "energy_meV_per_magnetic_atom": 0.6}]}, "measured": ["Measured: saturation moment per atom 2.333 μB (magnetization)."], "structure": {"cell": {"a": 3.918, "c": 6.536}, "sites": [["Eu", "2a", 0, 0, 0], ["C", "4e", 0, 0, 0.4032]], "relaxed_in": "r²SCAN", "starting_structure": "a calculated one from the Materials Project"}, "ground_state": {"method": "r²SCAN", "program": "dft", "energy_above_hull_meV_per_atom": 37}, "notes_on_the_results": {"notes": ["By their coarse meshes of k-points, the list's energies can be several meV off.", "Spins are parallel out to 3.92 Å, and opposed in half of the Eu–Eu pairs at 4.28 Å and in none at 5.54 Å. The spins form (001) layers 3.3 Å apart, two up and two down.", "This is the lowest state found from seven collinear starts. The list's distances and energies, per Eu, are from rougher runs with fewer k-points, on the structure relaxed from parallel spins. With the full k-points, and relaxed only where that promised a gain, this state lies 7.0 meV per Eu below parallel spins. Relaxing this order promised next to no gain, so its structure is the one to which the parallel start relaxed. The list leaves out further states, from +5.7 up."]}}